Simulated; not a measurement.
{"material": "amorphous Al₅₁Mg₄₉ oxide", "nominal_atomic_percent": {"Al": 22.62, "Mg": 21.73, "O": 55.65}, "how_its_cells_were_made": "The learned potential PET-MAD-S 1.6 cooled 6 melts of about 97 atoms (starting temperature 2900 to 3900 K) at 65 to 86 K/ps, with its pressure corrected to DFT's, to 45% of their starting temperature, and then to 300 K in a few ps. VASP, in r²SCAN+rVV10 without spin, then relaxed each glass's atoms and volume at 0 K. Springs kept the hot anions from pairing. So fast a quench leaves more disorder than a real glass has, and the composition may really crystallise or unmix.", "cell": "Number 1 of 6. One cell's values scatter about the glass's.", "atoms_in_the_cell": {"Al": 22, "Mg": 21, "O": 54}, "structure": {"method": "A learned potential's quench, last relaxed in r²SCAN+rVV10 by our DFT code.", "cubic_cell_side_angstrom": 10.245, "positions_angstrom": {"Al": [[1.49, 2.22, 8.04], [10.07, 2.81, 4.35], [9.88, 10.03, 3.22], [9.39, 5.33, 5.18], [0.64, 7.05, 7.37], [5.09, 3.88, 1.27], [10.2, 4.77, 2.07], [3.08, 6.75, 5.31], [6.75, 1.01, 9.26], [7.93, 2.47, 2.21], [7.96, 9.52, 1.21], [2.26, 3.11, 1.83], [7.28, 8.41, 8.66], [4.05, 3.59, 4.18], [1.66, 9.6, 8.58], [6.34, 8.71, 3.72], [7.16, 3.26, 5.25], [4.02, 9.56, 5.26], [5.23, 5.98, 9.16], [1.79, 0.19, 1.05], [7.77, 5.79, 7.25], [2.81, 7.34, 10.14]], "Mg": [[8.33, 8.16, 5.49], [3.86, 1.54, 9.76], [0.56, 10.1, 5.9], [3.1, 8.68, 2.52], [4.68, 8.88, 7.77], [6.71, 0.58, 6.3], [5.72, 6.12, 5.6], [4.18, 2.22, 6.79], [0.63, 7.66, 3.2], [6.74, 3.66, 8.83], [5.3, 8.74, 0.68], [9.14, 2.74, 7.66], [2.15, 1.28, 4.11], [9.83, 2.07, 0.19], [2.12, 4.31, 6.18], [4.9, 1.03, 2.26], [2.97, 6.02, 2.17], [8.15, 6.91, 2.46], [9.73, 5.02, 9.66], [10.14, 7.8, 0.3], [2.36, 4.38, 9.52]], "O": [[4.34, 7.88, 5.92], [0.63, 6.53, 9.03], [4.77, 0.3, 6.47], [3.62, 3.2, 0.49], [8.38, 8.63, 9.95], [5.5, 2.94, 4.97], [1.35, 1.85, 1.0], [6.41, 0.16, 0.53], [1.83, 6.25, 6.39], [9.74, 5.87, 3.55], [7.23, 9.72, 4.82], [9.33, 8.62, 2.13], [5.43, 2.08, 8.72], [0.76, 9.72, 10.07], [6.91, 7.13, 4.27], [7.57, 2.29, 6.6], [3.5, 5.92, 9.36], [6.74, 9.96, 8.07], [3.61, 0.05, 0.98], [0.13, 1.13, 4.33], [7.41, 7.54, 7.18], [6.19, 2.6, 1.9], [1.61, 4.74, 1.2], [4.72, 9.53, 3.58], [1.63, 7.5, 1.24], [0.01, 3.9, 5.72], [1.42, 9.87, 2.66], [2.39, 9.97, 5.22], [8.14, 2.03, 9.37], [2.54, 0.89, 8.5], [0.7, 8.8, 7.36], [2.77, 3.41, 7.8], [2.85, 2.76, 5.28], [0.28, 1.4, 7.15], [0.49, 3.3, 9.08], [5.97, 5.4, 7.63], [3.96, 5.22, 5.19], [7.62, 4.97, 5.59], [8.31, 2.97, 3.9], [5.72, 7.73, 9.22], [8.66, 0.79, 2.04], [9.44, 6.51, 6.44], [4.26, 4.61, 2.66], [3.43, 2.2, 2.92], [6.77, 8.45, 2.04], [9.11, 3.48, 1.39], [2.5, 7.19, 3.74], [9.93, 8.83, 4.59], [3.06, 8.57, 8.89], [8.41, 4.61, 8.32], [5.93, 4.81, 0.05], [9.31, 6.03, 1.07], [0.92, 3.52, 3.17], [4.06, 7.43, 1.25]]}}, "density": {"method": "The volume that VASP's r²SCAN+rVV10 gave after the learned potential's quench.", "known_error": "It was 4% from the measured density (root mean square) in 45 oxide glasses and dense films.", "g_per_cm3": 3.04}, "thermal_conductivity": {"method": "Calculated by the harmonic theory of Allen and Feldman, in r²SCAN+rVV10 without spin, by our plane-wave PAW DFT code. That relaxed the cell's atoms again at its volume, to 0.003 eV/Å, and found its force constants by perturbation theory, at 500 eV and Γ. They were interpolated to 4×4×4 wavevectors, with the long-ranged forces of the Born charges. A mode's diffusivity sums its couplings to the others by the heat flux, and we gave that sum's delta function a Gaussian's standard deviation of 1.4 meV, which is four spacings of the lower half of the modes. The modes have Bose–Einstein statistics, and the structure is frozen at every temperature. Anharmonicity, the long free paths of sound waves, any electrons' heat and a film's interfaces are left out.", "known_error": "It usually reads low, and it failed its check on films. For about 55 bulk oxide glasses at room temperature, it gave a median 0.8 of the measured value, and 0.65 to 1.1 for eight in ten. About a quarter of those were measured as diffusivities, which we multiplied by our own heat capacities. For 19 oxide and nitride films the median was 0.8 too, but that range was 0.5 to 1.6, and it predicted the changes between one laboratory's films no better than assuming none. In–Zn and In–Ga–Zn oxides read 0.45 to 0.75, and no oxide of Hf or Zr could be checked. Other temperatures are nearly unchecked, and the cold values can be much lower still, as Si₃N₄'s was at 100 K.", "cautions": ["Some of these results are doubtful; see the notes after them."], "at_300_k_w_per_m_k": 1.51, "along_x_y_and_z_at_300_k_w_per_m_k": [1.51, 1.52, 1.5], "by_temperature_w_per_m_k": {"100 K": 0.619, "150 K": 0.962, "200 K": 1.21, "250 K": 1.39, "300 K": 1.51, "400 K": 1.66, "500 K": 1.75, "600 K": 1.8}, "notes_on_the_results": {"cautions": ["In this cell, halving or doubling the Gaussian changes the value at 100 K by 10%."]}}, "dielectric_response": {"method": "Perturbation theory in r²SCAN+rVV10 by our DFT code, on a shifted 2×2×2 mesh, with the ions' part from the harmonic modes at Γ. One soft mode can dominate that part in a cell.", "known_error": "These weren't themselves checked against measurements. In 356 oxide cells both constants were a median 2% above those of a method in VASP, whose static constant erred by about 25% against measured oxides. That one was 1.6 to 1.8 times too high for five of nine films with much La or Zr, and only 0.4 to 0.6 of the four highest measured constants, those of Nb₂O₅, SrTa₂O₆, LaLuO₃ and a bismuth borate.", "electronic_dielectric_constant": 2.82, "static_dielectric_constant": 9.34, "mean_born_charges_e": {"Al": 2.59, "Mg": 2.0, "O": -1.83}}, "run_times": ["r²SCAN+rVV10 relaxation, perturbation theory with a field and Allen–Feldman sums in our DFT code (97 atoms): 354 s on 16 vCPUs (AMD EPYC)."]}